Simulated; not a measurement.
{"formula": "BaHo2CuO5", "space_group": "Pnma", "property": "relaxed structure and ground state", "method": {"name": "LDA", "program": "our DFT code", "in_general": "The crystal is relaxed with density functional theory in our DFT code, a plane-wave PAW code, using LDA, the local density approximation, with spin. DFT starts from a learned potential's guess (PET-MAD or PET-OMat) where that lies near the starting structure, and from the starting structure too where the guess goes far. A few collinear magnetic orders are tried wherever a moment survives, and the relaxation keeps the starting symmetry unless such an order lowers it. All this is at 0 K, for perfectly ordered crystals, without zero-point energy, spin–orbit coupling, a Hubbard U or long-range dispersion forces.", "caveats": ["Holding 4f in the core can leave false steps in formation energy against La and Lu, which keep it in the valence. We haven't measured them in LDA. A frozen 4f shell overstates the lanthanides' contraction. In our r²SCAN tests against measured cells, insulators' volumes were typically 2% too large with Pr or Nd and 1 to 2% too small with Dy to Tm, against 0.5% too large with Y, La or Lu.", "Its PAW files were made for PBE, and in tests two programs' LDA formation energies typically differed by 0.01 eV per atom, and by 0.02 in oxides.", "Our PAW files hold the 4f electrons of Ho in the core, as those of a trivalent ion, so its 4f moments and levels are left out unless a method treats that shell by name."]}, "notes": ["Ho is calculated as trivalent, with its 4f electrons held in the core, so their moment and levels are left out. Its PAW file is pslibrary's, regenerated by Quantum ESPRESSO 7.5's atomic code with an added f projector that was set by agreement with VASP.", "Holding 4f in the core can leave false steps in formation energy against La and Lu, which keep it in the valence. We haven't measured them in LDA. A frozen 4f shell overstates the lanthanides' contraction. In our r²SCAN tests against measured cells, insulators' volumes were typically 2% too large with Pr or Nd and 1 to 2% too small with Dy to Tm, against 0.5% too large with Y, La or Lu."], "structure": {"cell": {"a": 11.906, "b": 5.54, "c": 6.971}, "sites": [["Ba", "4c", 0.0954, 0.25, 0.0694], ["Ho", "4c", 0.2114, 0.25, 0.6157], ["Ho", "4c", 0.4252, 0.25, 0.8982], ["Cu", "4c", 0.3398, 0.25, 0.286], ["O", "4c", 0.3994, 0.25, 0.581], ["O", "8d", 0.0664, 0.5062, 0.666], ["O", "8d", 0.2271, 0.0037, 0.3562]], "relaxed_in": "LDA", "starting_structure": "a measured one from the Crystallography Open Database", "before_relaxation": {"space_group": "Pnma", "cell": {"a": 12.182, "b": 5.663, "c": 7.134}, "sites": [["Ba", "4c", 0.0952, 0.25, 0.0696], ["Ho", "4c", 0.2116, 0.25, 0.6162], ["Ho", "4c", 0.426, 0.25, 0.8957], ["Cu", "4c", 0.3405, 0.25, 0.287], ["O", "4c", 0.3996, 0.25, 0.5806], ["O", "8d", 0.0672, 0.5073, 0.666], ["O", "8d", 0.2278, 0.004, 0.3562]]}}, "values": {"volume_Å3_per_atom": 12.77, "density_g_per_cm3": 8.82, "formation_energy_eV_per_atom": -3.083, "band_gap_eV": 0.59, "least_direct_gap_eV": 0.6, "magnetic_order_without_4f_moments": "antiferromagnetic", "net_spin_moment_without_4f_moments_μB_per_formula_unit": 0.0, "largest_atomic_spin_moment_without_4f_moments_μB": 0.51}, "measured": ["Measured at an unlisted temperature: a = 12.182 Å, b = 5.663 Å and c = 7.134 Å (Salinas-Sanchez et al., Journal of Solid State Chemistry, 1992; COD 1006052). The relaxed volume is 6.6% smaller. In the measured cell, the relaxed fractional coordinates put every atom within 0.02 Å of its measured place."], "notes_on_the_results": {"notes": ["Relaxed BaHo₂CuO₅: space group Pnma, 36 atoms in the primitive cell, 12.77 Å³ per atom, 8.82 g/cm³", "Neighbours: Ba has 11 O at 2.56 to 3.17 Å. Ho1 has 7 O at 2.25 to 2.31 Å. Ho2 has 7 O (1 at 2.23, 2 at 2.25 and 4 at 2.31 Å) and 1 Cu at 2.89 Å. Cu has 5 O (2 at 1.94, 2 at 1.98 and 1 at 2.18 Å) and 2 Ho at 2.76 and 2.89 Å [CuO₅ square pyramid]. O1 has 1 Cu at 2.18 Å, 2 Ho at 2.23 and 2.25 Å and 3 Ba (1 at 2.56 and 2 at 2.77 Å). O2 and O3 have 1 Cu at 1.94 to 1.98 Å, 3 Ho at 2.25 to 2.31 Å and 2 Ba at 2.88 to 3.17 Å. The shortest Ba–Cu distance is 3.21 Å, Ho–Ho 3.22 Å, Ba–Ho 3.45 Å and Ba–Ba 3.71 Å.", "Formation energy: −3.083 eV per atom, from bcc Ba (space group Im-3m), hcp Ho (space group P6_3/mmc), fcc Cu (space group Fm-3m) and O₂ molecules.", "Magnetism: antiferromagnetic, with no net moment. Spins are opposed in half of the Cu–Cu pairs at 4.94 Å and in all at 5.54 Å. The spins form alternating (011) layers, 4.3 Å apart. The moments within atomic spheres, whose radii are about 0.4 of each atom's shortest bond and so grow with it, are Cu ±0.51, O2 ±0.08, O3 ±0.09 μB. Ho's 4f moment is left out, since its 4f electrons are held in the core.", "This is the lowest state found from 14 collinear starts. On the structure relaxed from parallel spins, rougher runs with fewer k-points give the states these energies in meV per Cu, by the share of Cu–Cu pairs that are opposed: this order (half at 4.94 Å, all at 5.54 Å, half at 5.58 Å, none at 5.97 Å and all at 6.97 Å), −30; half at 4.94 Å, all at 5.54 Å, half at 5.58 Å, none at 5.97 Å and none at 6.97 Å, −29; none at 4.94 Å, none at 5.54 Å, all at 5.58 Å, all at 5.97 Å and none at 6.97 Å, −25; all at 4.94 Å, none at 5.54 Å, none at 5.58 Å, all at 5.97 Å and none at 6.97 Å, −22; parallel, 0. With the full k-points, and relaxed only where that promised a gain, this state lies 31 meV per Cu below parallel spins. Relaxing this order promised next to no gain, so its structure is the one to which the parallel start relaxed. The list leaves out further states, from −19.2 up. In the list, the state at 0 is a metal.", "Band gap (LDA): 0.59 eV, indirect. The least direct gap is 0.60 eV. That is in the zone of the magnetic cell, which is twice as large as the crystal's primitive cell and folds its bands."]}, "run_times": {"this_calculation": ["The learned potential PET-OMat, first guess at the structure, which DFT may not use (36 atoms): 11 s on 4 vCPUs (AMD EPYC).", "Our DFT code, LDA single point, 2 runs (36 atoms): 29 s (48 k-points, light settings) and 1.8 min (24 k-points, spin-polarised) on 4 vCPUs (Intel Xeon).", "Our DFT code, LDA single point, 17 runs (spin-polarised): from 15 s (36 atoms, 48 k-points, light settings) to 3.0 min (72 atoms, 48 k-points) on 16 vCPUs, summing to 15 min.", "Our DFT code, LDA relaxation (36 atoms, 80 k-points, spin-polarised, 7 steps): 4.7 min on 16 vCPUs (Intel Xeon).", "Our DFT code, LDA single point with band energies, 3 runs (72 atoms, 48 k-points, spin-polarised): from 2.7 min (bands at 20 k-points) to 15 min (bands at 47 k-points) on 16 vCPUs, summing to 23 min.", "Together these used 11 vCPU-hours."]}}